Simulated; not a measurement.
{"material": "amorphous SiO₂/largely crystalline HfO₂ with an oxide layer of 50% Pm and 50% Zr, at 3.6×10¹⁴ cations/cm²", "family": "thinner and thicker dipole layers between amorphous silica and largely crystalline hafnia", "design": {"dopant": "Pm", "codopant": "Zr", "share": 50, "cations": 4}, "added_cations_1e14_per_cm2": {"Pm": 1.81, "Zr": 1.81}, "method": "Learned potentials made this structure. NEP89 quenched the two films, and PET-MAD relaxed them, and then, with every mass set to 25 u, melted the middle of the stack at 5000 K, held it at 3200 K for 4.5 ps, cooled it to 1400 K in 9 ps and then to 100 K, and relaxed it. r²SCAN in our DFT code at 500 eV (PAW, Γ point, dipole correction) then relaxed it for up to 12 steps, towards 0.12 eV/Å. Atoms tagged 0 stayed where the potentials put them, and those tagged 2 moved as one body. The undoped stacks' and crystalline oxides' values were calculated beforehand in our DFT code, with the same PAW files. A threshold shift is the vacuum step of a blank, which is the same stack with a layer of HfO₂, less this stack's. The learned potential is poor for open 4f shells, so it melted La in place of Pm, and only the DFT relaxation tells the two apart. There Pm is trivalent, with its 4f electrons held in the core, so their levels are left out of the gap. The blank's layer has as many cations as this one. What HSE06 adds to the blank is taken from a blank with eight. No cell was tested for whether bonds still join the silica to the hafnia.", "check_against_measurements": "At this dose the method failed its check. With La, Al and Y, mean shifts from the blank were 0.165 V off, where predicting no shift gives 0.166, though the three came out in the measured order. From the stack with no layer, which wasn't the check's zero, they were 0.05 V off. The measured values were interpolated or scaled from other doses, and the other elements and quantities are unchecked at this one. No measured shift was compared for Pm. No measured shift was compared for Zr.", "limits": "There is no silicon channel, gate metal or fixed charge, and the layer was put at the interface by hand. The potentials have no explicit long-range electrostatics. PET-MAD's energies favour large dipoles more than r²SCAN's do, so it probably exaggerates differences between layers. The slab's free faces can set its gap. The melt's height is fixed by an assumed volume for each oxide, which the added thickness mostly repeats.", "note": "This is one small glass. Its step scatters from glass to glass by 0.6 to 1.2 V, depending on the layer, so only the mean of many is a prediction. A state's shares are as our DFT code divides it among the atoms, and another division would give other shares.", "caution": "Some of these results are doubtful; see the notes after them.", "zero_of_the_shifts": "The blank only adds HfO₂ to HfO₂, which should shift nothing, yet its vacuum step lies 0.21 ± 0.05 V from that of the stack with no layer, for an unknown cause. So the zero of these shifts is unsure by about that much, and those from the blank were mostly more negative than the measured ones.", "threshold_shift_of_all_cells_V": {"mean": -0.258, "standard_error": 0.069, "cells": 127, "mean_from_the_stack_with_no_layer": -0.045}, "r2SCAN": {"vacuum_step_hafnia_less_silica_eV": -0.956, "slab_gap_eV": 4.293, "highest_filled_state_shares": {"O": 0.96, "Si": 0.0, "Hf": 0.04, "Pm": 0.0, "Zr": 0.0}, "lowest_empty_state_shares": {"O": 0.39, "Si": 0.01, "Hf": 0.53, "Pm": 0.01, "Zr": 0.06}, "threshold_shift_V": -0.831, "largest_force_left_eV_per_angstrom": 1.04, "dopants": {"Pm": {"effective_coordination_number": 4.96, "oxygen_bond_angstrom": 2.373, "share_of_its_oxygens_on_Si": 0.78, "share_of_its_oxygens_on_Hf": 0.33}, "Zr": {"effective_coordination_number": 5.22, "oxygen_bond_angstrom": 2.069, "share_of_its_oxygens_on_Si": 0.36, "share_of_its_oxygens_on_Hf": 0.64}}, "Si_O_Si_bridges": 41, "oxygens_on_one_Si": 14, "O_O_bonds": 0}, "structure_from_the_learned_potentials": {"cell_angstrom": [10.5, 10.5, 28.0], "elements": "O O O O O Si Si O Si Si Si Si O O O O O O Si O O O Si O Si Si O Si Si O O O O O O Si O O O O Si O O O O Si Si Si O O O Si Si Si O O O O O O O Si O O O Si O O Si Si O O Hf O O O Hf Hf O O O O Hf O O Hf O O Hf O Hf O O O Hf O O O O O Hf Hf O O O O O O O Hf O O O O O O O Hf Hf Hf Hf O O O O O Hf O O Hf Hf O O Hf Hf O O Hf Hf O Hf Hf O O Pm O O O Zr O O Pm O O Zr", "tags": "00011101110100101100001110110011101000110001010010101100001001111000111112211211212111211122221112222112222221121112112221112222221211211211122111111111111", "positions_angstrom": [[0.65, 7.372, 8.659], [7.923, 1.244, 8.888], [8.606, 9.774, 5.875], [0.477, 4.576, 14.086], [2.44, 6.457, 14.202], [6.802, 5.41, 9.637], [7.054, 9.508, 6.318], [4.451, 7.674, 11.429], [8.478, 2.836, 9.236], [5.041, 6.248, 11.837], [3.577, 5.791, 7.25], [1.434, 7.273, 13.186], [9.646, 9.429, 8.183], [1.666, 3.479, 5.323], [9.075, 7.673, 10.366], [0.365, 2.667, 7.421], [0.46, 2.002, 14.114], [6.489, 4.472, 15.262], [6.63, 6.561, 7.053], [2.725, 1.775, 6.945], [2.504, 6.864, 6.651], [7.392, 6.573, 8.498], [2.899, 2.386, 11.385], [1.991, 1.041, 11.328], [7.354, 0.487, 13.9], [6.426, 0.661, 8.625], [5.603, 0.546, 10.027], [7.127, 2.998, 15.609], [10.016, 9.482, 6.615], [9.395, 3.806, 5.55], [9.83, 2.816, 10.068], [6.461, 6.203, 11.024], [6.771, 0.526, 12.36], [0.58, 0.2, 6.432], [7.77, 4.172, 10.145], [1.262, 1.297, 7.434], [8.175, 3.65, 7.863], [7.003, 2.709, 5.624], [5.395, 4.634, 9.197], [3.092, 3.169, 9.965], [0.353, 3.848, 6.274], [1.536, 0.612, 8.863], [5.041, 6.431, 7.342], [4.426, 2.049, 11.884], [3.737, 4.37, 6.504], [3.483, 8.897, 11.698], [5.783, 1.675, 5.933], [3.136, 2.977, 5.939], [7.25, 2.043, 14.304], [4.432, 2.27, 5.206], [6.429, 2.279, 16.824], [7.929, 3.869, 6.277], [3.834, 4.605, 9.739], [1.642, 10.379, 10.25], [6.676, 9.743, 7.891], [6.801, 7.912, 6.148], [5.627, 1.62, 7.568], [6.175, 0.134, 5.492], [4.411, 10.061, 12.3], [0.434, 5.36, 6.891], [0.163, 8.031, 6.198], [10.116, 8.43, 9.411], [0.324, 9.476, 10.511], [5.489, 6.729, 16.851], [2.278, 8.595, 12.728], [0.928, 6.899, 7.104], [2.892, 5.455, 8.681], [7.207, 5.324, 6.166], [5.333, 0.699, 11.625], [1.442, 3.28, 13.908], [2.897, 9.359, 10.266], [1.946, 3.342, 12.33], [1.002, 5.883, 15.752], [1.604, 0.209, 20.781], [10.348, 8.315, 22.791], [1.289, 1.769, 17.04], [4.316, 6.427, 15.148], [3.351, 1.626, 21.264], [1.644, 10.048, 15.264], [10.369, 6.828, 19.153], [6.852, 0.256, 22.736], [3.115, 5.37, 16.392], [10.349, 6.874, 21.268], [3.304, 6.862, 19.087], [1.372, 7.481, 16.774], [8.721, 10.467, 18.62], [5.1, 7.989, 20.977], [0.157, 7.543, 14.182], [1.511, 7.918, 18.609], [3.875, 1.436, 16.472], [5.1, 9.462, 22.366], [8.611, 5.461, 20.782], [3.35, 0.257, 22.737], [8.597, 7.987, 20.98], [3.424, 9.996, 16.173], [0.15, 9.54, 18.735], [7.422, 7.418, 14.933], [6.846, 8.315, 22.794], [5.1, 2.74, 20.974], [6.852, 5.505, 22.736], [5.1, 4.212, 22.365], [1.538, 0.634, 18.706], [2.737, 3.252, 14.828], [10.353, 5.506, 22.741], [3.35, 5.507, 22.739], [3.351, 8.317, 22.792], [8.611, 0.209, 20.782], [1.603, 5.459, 20.782], [10.352, 0.255, 22.739], [8.141, 5.597, 14.958], [10.22, 1.604, 19.114], [8.601, 2.738, 20.979], [9.29, 0.875, 16.779], [9.39, 6.018, 16.519], [6.55, 10.06, 14.916], [1.6, 7.987, 20.981], [8.896, 10.358, 13.843], [9.94, 2.871, 17.366], [3.349, 6.877, 21.266], [6.848, 6.876, 21.268], [1.601, 9.462, 22.367], [3.328, 1.554, 19.096], [8.897, 4.015, 18.532], [0.806, 6.547, 11.895], [5.105, 0.213, 20.781], [10.352, 3.065, 22.789], [8.601, 9.461, 22.366], [6.849, 3.066, 22.79], [1.603, 2.738, 20.977], [1.603, 4.211, 22.366], [8.716, 5.901, 18.551], [3.353, 3.065, 22.791], [6.817, 6.357, 19.071], [5.26, 1.346, 18.141], [6.85, 1.628, 21.266], [5.242, 9.977, 17.401], [5.205, 6.067, 13.406], [8.604, 4.211, 22.366], [4.89, 5.726, 18.54], [8.7, 3.466, 15.828], [6.444, 8.632, 16.326], [10.352, 1.624, 21.265], [5.102, 5.462, 20.78], [7.878, 8.946, 17.679], [8.865, 7.965, 12.611], [8.633, 5.679, 13.048], [4.356, 8.421, 15.317], [7.046, 1.141, 19.093], [10.444, 0.433, 15.126], [0.929, 4.222, 16.984], [4.467, 3.832, 18.082], [10.12, 4.623, 11.56], [2.61, 9.578, 17.95], [3.961, 5.191, 11.242], [2.879, 3.27, 16.828]]}, "structure_after_r2SCAN": {"cell_angstrom": [10.5, 10.5, 28.0], "elements": "O O O O O Si Si O Si Si Si Si O O O O O O Si O O O Si O Si Si O Si Si O O O O O O Si O O O O Si O O O O Si Si Si O O O Si Si Si O O O O O O O Si O O O Si O O Si Si O O Hf O O O Hf Hf O O O O Hf O O Hf O O Hf O Hf O O O Hf O O O O O Hf Hf O O O O O O O Hf O O O O O O O Hf Hf Hf Hf O O O O O Hf O O Hf Hf O O Hf Hf O O Hf Hf O Hf Hf O O Pm O O O Zr O O Pm O O Zr", "tags": "00011101110100101100001110110011101000110001010010101100001001111000111112211211212111211122221112222112222221121112112221112222221211211211122111111111111", "positions_angstrom": [[0.65, 7.372, 8.659], [7.923, 1.244, 8.888], [8.606, 9.774, 5.875], [0.584, 4.353, 14.083], [2.355, 6.535, 14.161], [6.85, 5.37, 9.625], [7.054, 9.508, 6.318], [4.744, 7.732, 11.401], [8.495, 2.828, 9.241], [5.13, 6.225, 11.808], [3.577, 5.791, 7.25], [1.443, 7.472, 13.158], [9.646, 9.429, 8.183], [1.666, 3.479, 5.323], [9.048, 7.73, 10.319], [0.365, 2.667, 7.421], [0.57, 1.692, 14.054], [6.819, 4.22, 15.215], [6.63, 6.561, 7.053], [2.725, 1.775, 6.945], [2.504, 6.864, 6.651], [7.392, 6.573, 8.498], [2.953, 2.347, 11.331], [2.148, 0.945, 11.272], [7.531, 0.356, 13.696], [6.426, 0.661, 8.625], [5.557, 0.592, 9.983], [7.532, 2.782, 15.527], [10.016, 9.482, 6.615], [9.395, 3.806, 5.55], [9.864, 2.844, 10.054], [6.568, 6.103, 11.056], [6.836, 0.584, 12.228], [0.58, 0.2, 6.432], [7.759, 4.1, 10.141], [1.262, 1.297, 7.434], [8.175, 3.65, 7.863], [7.003, 2.709, 5.624], [5.414, 4.641, 9.19], [3.133, 3.177, 9.939], [0.353, 3.848, 6.274], [1.536, 0.612, 8.863], [5.041, 6.431, 7.342], [4.478, 2.114, 11.872], [3.737, 4.37, 6.504], [3.681, 8.899, 11.553], [5.783, 1.675, 5.933], [3.136, 2.977, 5.939], [7.634, 1.88, 14.199], [4.432, 2.27, 5.206], [6.931, 2.022, 16.764], [7.929, 3.869, 6.277], [3.861, 4.619, 9.723], [1.77, 10.3, 10.186], [6.676, 9.743, 7.891], [6.801, 7.912, 6.148], [5.627, 1.62, 7.568], [6.175, 0.134, 5.492], [4.48, 10.112, 12.228], [0.434, 5.36, 6.891], [0.163, 8.031, 6.198], [10.13, 8.44, 9.406], [0.468, 9.396, 10.478], [5.683, 6.623, 16.645], [2.464, 8.548, 12.515], [0.928, 6.899, 7.104], [2.892, 5.455, 8.681], [7.207, 5.324, 6.166], [5.383, 0.773, 11.584], [1.5, 3.002, 13.864], [3.067, 9.321, 10.113], [1.913, 3.235, 12.254], [1.25, 5.517, 15.766], [2.042, -0.055, 20.625], [10.786, 8.05, 22.635], [1.81, 1.607, 17.024], [4.33, 6.449, 15.039], [3.789, 1.362, 21.108], [2.035, 10.0, 15.05], [10.81, 6.538, 19.0], [7.29, -0.008, 22.58], [3.357, 5.13, 16.173], [10.787, 6.61, 21.111], [3.719, 6.65, 18.932], [1.667, 7.206, 16.63], [9.143, 10.177, 18.462], [5.538, 7.725, 20.821], [0.246, 8.307, 13.966], [1.915, 7.686, 18.445], [4.386, 1.386, 16.284], [5.538, 9.198, 22.21], [9.049, 5.196, 20.625], [3.788, -0.008, 22.581], [9.035, 7.722, 20.823], [3.762, 9.993, 15.974], [0.54, 9.263, 18.639], [7.724, 7.261, 14.779], [7.284, 8.051, 22.638], [5.538, 2.476, 20.818], [7.29, 5.241, 22.58], [5.539, 3.947, 22.208], [1.951, 0.375, 18.577], [2.838, 3.012, 14.708], [10.791, 5.241, 22.585], [3.789, 5.243, 22.583], [3.789, 8.052, 22.636], [9.05, -0.055, 20.625], [2.041, 5.195, 20.626], [10.791, -0.01, 22.583], [8.383, 5.403, 14.892], [10.602, 1.313, 18.947], [9.039, 2.473, 20.823], [9.797, 0.491, 16.547], [9.726, 5.82, 16.389], [6.72, 9.924, 14.709], [2.038, 7.723, 20.824], [8.977, 10.132, 13.463], [10.359, 2.515, 17.187], [3.787, 6.612, 21.11], [7.286, 6.612, 21.111], [2.039, 9.197, 22.21], [3.764, 1.287, 18.955], [9.314, 3.678, 18.356], [0.634, 6.597, 12.056], [5.543, -0.051, 20.625], [10.79, 2.8, 22.632], [9.039, 9.196, 22.21], [7.287, 2.802, 22.634], [2.041, 2.473, 20.821], [2.041, 3.946, 22.21], [9.16, 5.553, 18.456], [3.791, 2.801, 22.634], [7.254, 6.098, 18.852], [5.689, 1.137, 18.04], [7.288, 1.363, 21.109], [5.563, 9.808, 17.26], [5.237, 5.952, 13.376], [9.042, 3.947, 22.21], [5.319, 5.546, 18.376], [9.089, 3.259, 15.728], [6.71, 8.477, 16.145], [10.79, 1.36, 21.108], [5.54, 5.198, 20.624], [8.17, 8.787, 17.451], [8.895, 7.769, 12.524], [8.805, 5.469, 12.993], [4.588, 8.392, 15.123], [7.484, 0.861, 18.962], [10.659, -0.124, 14.766], [1.272, 3.981, 16.983], [4.864, 3.69, 17.92], [10.28, 4.505, 11.641], [2.953, 9.359, 17.704], [3.942, 5.285, 11.198], [3.268, 3.057, 16.698]]}, "notes_on_the_results": {"known_limit": "Where our DFT code holds a lanthanide's 4f shell in the core, it uses pslibrary's PAW files with an added f projector. That projector was set by agreement with VASP, so a repeat in VASP isn't wholly independent. "}, "run_times": ["melt and quench of 2 cells with the learned potential PET-MAD, 64 runs (155 atoms): 2,363 to 4,359 s each on 4 vCPUs (AMD EPYC, Intel Xeon).", "r²SCAN relaxation in our DFT code, 127 runs (155 atoms): 109 to 729 s each on 16 vCPUs (AMD EPYC, Intel Xeon).", "HSE06 single point in our DFT code, 4 runs (155 atoms): 402 to 594 s each on 16 vCPUs (AMD EPYC)."]}